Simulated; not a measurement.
{"formula": "Sc2AgAu2", "space_group": "P4/mbm", "property": "electric field gradients and quadrupole couplings", "method": {"name": "r²SCAN", "program": "dft", "known_error": "These runs use's own PAW data, which differ from the ground state's."}, "notes": ["The gradients are for atoms at rest. Vzz is the tensor's principal value of largest size. A coupling is the size of eQVzz/h, for the isotope's tabulated quadrupole moment Q (Stone, IAEA, INDC(NDS)-0833, 2021).", "Spin–orbit coupling is left out, which can move the gradients at and beside Au. In our tests it moved some heavy elements' by next to nothing, and Bi's in Bi₂Se₃ by over half."], "caution": "Some of these results are doubtful; see the notes after them.", "values": {"sites": {"Sc": {"Vzz_1e21_V_per_m2": 2.91, "asymmetry": 0.5, "isotope": "45Sc", "quadrupole_coupling_size_MHz": 15.5, "highest_NQR_line_MHz": 3.23}, "Ag": {"Vzz_1e21_V_per_m2": 12.3, "asymmetry": 0.0}, "Au": {"Vzz_1e21_V_per_m2": 20.5, "asymmetry": 0.49, "Vzz_axis": "along c", "isotope": "197Au", "quadrupole_coupling_size_MHz": 272, "highest_NQR_line_MHz": 141}}}, "structure": {"cell": {"a": 7.608, "c": 3.405}, "sites": [["Sc", "4g", 0.1648, 0.6648, 0], ["Ag", "2b", 0, 0, 0.5], ["Au", "4h", 0.3661, 0.8661, 0.5]], "relaxed_in": "r²SCAN", "starting_structure": "a calculated one from the Alexandria database"}, "ground_state": {"method": "r²SCAN", "program": "dft", "energy_above_hull_meV_per_atom": 47, "magnetic_order": "none"}, "notes_on_the_results": {"notes": ["By Löwdin's projections in the DFT code, Au's d orbitals hold 9.59 electrons, and dxy + dx²−y² − (dxz + dyz)/2 − dz² is −0.01, with z along the axis of Vzz. These counts move charge from anions to cations, so they compare only between sites with like neighbours, and to about 0.03 electron. A positive imbalance makes Vzz more positive, but uneven p orbitals, which aren't counted, often outweigh it.", "The gradient at Au is less sure than the known error says. Those of linear gold(I) were 11 to 38% too small, and those of square-planar gold(III) up to 1.9 mm/s off, most of all where the measured one is near zero.", "At Sc and Ag, a coarser mesh of k-points may change the gradient by up to a quarter, or by 0.04 × 10²¹ V/m² where it is small."]}, "run_times": {"this_property": ["r²SCAN single point with electric field gradients (10 atoms, 2,106 k-points): 44 s on 4 vCPUs (Intel Xeon).", "r²SCAN single point with electric field gradients on a coarser k-mesh as a check (10 atoms, 980 k-points): 56 s on 4 vCPUs (Intel Xeon).", "r²SCAN single point (10 atoms, 448 k-points): 32 s on 4 vCPUs (AMD EPYC).", "Together these used 8.8 vCPU-minutes."]}}